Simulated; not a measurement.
{"formula": "C9H15BN8", "space_group": "P-1", "property": "band gap under pressure", "method": {"name": "r²SCAN+rVV10, from cells of slightly less and more volume with the shape and atoms relaxed, at 0 K", "program": "dft", "known_error": "In our tests of r²SCAN on nine mostly stiff crystals without moments, the gap's dE/d ln V was on average 1.0 eV from the measured one and its dE/dP 7 meV per GPa, though a soft crystal's error per GPa can be many times that."}, "notes": ["Its molecules, chains or layers are only weakly bound to one another, so the modulus, and any slope per GPa, is rough.", "The remaining notes are on the crystal's structure and ground state.", "In a crystal of molecules, the gap in r²SCAN+rVV10 was typically 35 to 45% narrower than by G₀W₀ in our tests."], "structure": {"cell": {"a": 6.949, "b": 8.809, "c": 10.023, "alpha": 83.29, "beta": 88.76, "gamma": 86.66}, "sites": [["C", "2i", 0.0564, 0.3235, 0.2902], ["C", "2i", 0.1048, 0.31, 0.6649], ["C", "2i", 0.155, 0.1557, 0.8902], ["C", "2i", 0.171, 0.4521, 0.1216], ["C", "2i", 0.2383, 0.0153, 0.9335], ["C", "2i", 0.2631, 0.0503, 0.7122], ["C", "2i", 0.2712, 0.93, 0.3287], ["C", "2i", 0.3998, 0.7312, 0.432], ["C", "2i", 0.4086, 0.8043, 0.8199], ["H", "2i", 0.0488, 0.6934, 0.3516], ["H", "2i", 0.0364, 0.7487, 0.6451], ["H", "2i", 0.0842, 0.2414, 0.9455], ["H", "2i", 0.1323, 0.4107, 0.713], ["H", "2i", 0.1832, 0.3148, 0.5694], ["H", "2i", 0.1985, 0.5077, 0.0216], ["H", "2i", 0.2038, 0.0436, 0.3064], ["H", "2i", 0.2575, 0.9538, 0.0327], ["H", "2i", 0.2972, 0.0279, 0.6101], ["H", "2i", 0.3127, 0.7136, 0.8537], ["H", "2i", 0.4608, 0.6455, 0.5078], ["H", "2i", 0.4232, 0.5076, 0.6964], ["H", "2i", 0.4591, 0.7928, 0.718], ["H", "2i", 0.4859, 0.3966, 0.8799], ["H", "2i", 0.5309, 0.7988, 0.887], ["B", "2i", 0.4577, 0.5662, 0.2335], ["N", "2i", 0.0279, 0.3602, 0.1566], ["N", "2i", 0.1729, 0.1751, 0.7525], ["N", "2i", 0.2064, 0.3857, 0.3371], ["N", "2i", 0.2796, 0.4691, 0.2267], ["N", "2i", 0.304, 0.9522, 0.8208], ["N", "2i", 0.313, 0.8404, 0.2337], ["N", "2i", 0.3216, 0.868, 0.4541], ["N", "2i", 0.3969, 0.7115, 0.3017]], "relaxed_in": "r²SCAN+rVV10", "starting_structure": "a measured one from the Crystallography Open Database"}, "values": {"gap_slope_with_pressure_meV_per_GPa": -129, "gap_slope_with_log_volume_eV": 1.64, "least_direct_gap_slope_with_log_volume_eV": 1.64, "hydrostatic_bulk_modulus_GPa": 12.7}, "ground_state": {"method": "r²SCAN+rVV10", "program": "dft", "energy_above_hull_meV_per_atom": 252, "band_gap_eV": 4.95, "magnetic_order": "none"}, "notes_on_the_results": {"notes": ["With 2% less and more volume (steps of 0.02 in ln V), and the shape and atoms relaxed, the pressure changes by +0.27 and −0.24 GPa, which is a bulk modulus of 12.7 GPa. Each 1% of volume changes a by 0.44%, b by 0.29% and c by 0.26%, and the angles too.", "The r²SCAN+rVV10 gap changes by −34 meV when squeezed and by +31 meV when stretched, so dE/d ln V is 1.64 eV and dE/dP is −128.9 meV per GPa.", "The least direct gap changes by −35 meV when squeezed and by +31 meV when stretched, so its dE/d ln V is 1.64 eV and its dE/dP is −128.6 meV per GPa."]}, "run_times": {"this_property": ["r²SCAN+rVV10 relaxation in a fixed cell, 11 runs (66 atoms, 72 k-points): from 37 s (1 step) to 2.7 min (11 steps) on 16 vCPUs (Intel Xeon), summing to 20 min.", "r²SCAN+rVV10 single point with band energies, 3 runs (66 atoms, 18 k-points): from 22 s (bands at 38 k-points) to 28 s (bands at 53 k-points) on 16 vCPUs (Intel Xeon), summing to 74 s.", "Together these used 5.8 vCPU-hours."]}}